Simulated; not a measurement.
{"formula": "CaAgF3", "space_group": "Pnma", "property": "band gap", "method": {"name": "HSE06, without phonons or spin–orbit coupling, but for the values that name the coupling", "program": "dft", "known_error": "In our tests on ten ionic halides to which it gave 4 to 6 eV, HSE06 was 1.1 to 2.6 eV narrower than the measured band gap."}, "notes": ["Coordinates of k are in the reciprocal axes of the conventional cell."], "caution": "The crystal's structure or ground state is in some doubt; see the notes after the results.", "values": {"band_gap_eV": 4.22, "gap_type": "indirect", "valence_top_at": "zone-boundary point k = (0, 0.5, 0.5)", "conduction_bottom_at": "Γ", "least_direct_gap_eV": 4.32, "least_direct_gap_at": "Γ", "band_gap_with_spin_orbit_eV": 4.14}, "structure": {"cell": {"a": 6.073, "b": 8.446, "c": 5.868}, "sites": [["Ag", "4c", 0.0586, 0.25, 0.4802], ["Ca", "4a", 0, 0, 0], ["F", "4c", 0.437, 0.25, 0.6233], ["F", "8d", 0.1949, 0.5675, 0.6907]], "relaxed_in": "r²SCAN", "starting_structure": "a calculated one from the Alexandria database"}, "ground_state": {"method": "r²SCAN", "program": "dft", "energy_above_hull_meV_per_atom": 69, "band_gap_eV": 2.72, "magnetic_order": "none"}, "notes_on_the_results": {"notes": ["The gap with spin–orbit coupling is HSE06's, less the 0.08 eV that the coupling takes from the gap in r²SCAN on this structure.", "The remaining notes are on the crystal's structure and ground state.", "Only estimates put some other structures of this formula higher, so one may still be lower. They rest partly on a stored DFT result in the DFT code's r²SCAN+rVV10, shifted by a fit to the scale of the DFT code's r²SCAN, and partly on a structure that a learned potential relaxed, and DFT didn't."]}, "run_times": {"this_property": ["HSE06 single point with band energies (20 atoms, 32 k-points, bands at 1 k-point): 34 s on 16 vCPUs (AMD EPYC).", "r²SCAN+SOC single point with band energies (20 atoms, 36 k-points, with a search for the band edges over many further k-points): 20 s on 16 vCPUs (AMD EPYC).", "Together these used 14 vCPU-minutes.", "Of these, the runs added for a study of the band edges with spin–orbit coupling (methods run: r²SCAN+SOC) used 5.3 vCPU-minutes.", "A calculation may also rest on runs that weren't added for it."]}}